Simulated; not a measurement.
{"formula": "SrAl2Sb2O7", "space_group": "R32", "property": "point defect", "of": {"defect": "Al on Sb's site"}, "method": {"name": "HSE06 supercell at one k-point, with the atoms held where r²SCAN left them after a search in PBEsol, and corrected for its size", "program": "VASP 6.6.1, with our DFT code for the band gap and the permittivities, and pydefect 0.10.1 for the correction"}, "notes": ["Charges from 0 to −2 were calculated, in a supercell of 48 atoms whose images lie 9.9 Å apart. There, at one mean-value k-point, away from Γ, VASP relaxed nine defect structures with PBEsol, and then, with r²SCAN, the best at each charge that the defect held. A relaxation stops, often at its first step in the second functional, once it is predicted to gain under 4 meV more in the first or 8 meV in the second, and that gain is counted. One that runs out of steps may have up to 50 meV left. The size correction (after Kumagai and Oba) uses a static permittivity of 6.0 to 8.8 by axis.", "VASP then ran HSE06 on three of the defect's structures and on the perfect cell, with the atoms held. Those are the states that were stable in r²SCAN or might become so, and the hybrid hasn't tested any other charge. The valence-band top is the perfect cell's highest level, moved by r²SCAN's step from its k-point to the true top, and the gap of 4.4 eV is HSE06's by our DFT code. These values leave out spin–orbit coupling, which hardly changes the ground state's gap.", "Only the nearest neighbours are listed, so longer bonds may be left out.", "The remaining notes are on the crystal's structure and ground state.", "The gap in r²SCAN is typically 20 to 30% too narrow, by our tests."], "caution": "Some of these results are doubtful; see the notes after them.", "values": {"host_band_gap_eV": 4.38, "stable_charges": null, "transition_levels": [{"charges": "0/-2", "above_valence_band_eV": null, "below_conduction_band_eV": null}]}, "structure": {"cell": {"a": 5.36, "c": 23.355}, "sites": [["Sr", "3a", 0, 0, 0], ["Al", "6c", 0, 0, 0.4263], ["Sb", "6c", 0, 0, 0.2214], ["O", "3b", 0, 0, 0.5], ["O", "18f", -0.0002, 0.613, 0.0672]], "relaxed_in": "r²SCAN", "starting_structure": "a calculated one, made by putting other elements into a structure from the Materials Project or the Crystallography Open Database and relaxing it with the learned potential PET-OMat"}, "ground_state": {"method": "r²SCAN", "program": "our DFT code", "energy_above_hull_meV_per_atom": 25, "magnetic_order": "none"}, "notes_on_the_results": {"notes": ["The study in r²SCAN has these doubts. At a charge of −1, but for the move of the conduction-band bottom to HSE06's, electrons are bound hardly more deeply than in the perfect crystal, if at all, and may lie on the host. So that charge isn't counted. Whether a charge more negative than 0 is stable isn't known, since that turns on an energy that this method can't give. The hybrid ran only on its structures, so a level beside a charge of −1 isn't settled here either.", "As the Fermi level rises through the gap, the defect's charge seems to go from 0 to −2. (0/−2) isn't settled, and came out 4.33 eV above the valence-band top and 0.05 eV below the conduction-band bottom. It takes more than one electron at once, but there the charge −1 lies 0.02 eV higher, so near that a negative U isn't shown. No positive state was found to be stable in the gap.", "Counting from the valence-band top, the study from r²SCAN's energies, in the same gap, has (0/−1) at 4.15 eV; (−1/−2) at 4.18 eV. Not all of that study's levels are settled.", "At a charge of −2, it has 3 O at 1.69 Å, where Sb had 3 O at 1.96 Å, and lies 1.2 Å off the site. At a charge of 0, it has 3 O at 1.69 Å, where Sb had 3 O at 1.96 Å, and lies 1.1 Å off the site.", "No run was made at a positive charge, since the search stops where PBEsol shows no level of the defect's own for more holes, so such a state isn't ruled out. That near the conduction-band bottom, and at so high a charge, (0/−2) may not lie in the gap at all, given the error of the correction for the cell's size. Not every starting structure settled in the search for a distortion that traps a hole at a charge of −2, so a lower state at a charge of −1 may have been missed.", "HSE06 often makes so wide a gap too narrow, by a few tenths of an eV or, in the widest, by over 2 eV, so levels may lie further from one edge or both than is given, and one just inside the true gap may be missed."], "on_the_method": {"known_error": "This sort of defect wasn't checked systematically, but donors' levels deeper than 0.1 eV were 0.3 eV from measured ones on average, and anion vacancies' 0.5 eV."}}, "run_times": {"this_property": ["Our DFT code, r²SCAN single point (12 atoms, 49 k-points): 4 s on 4 vCPUs (AMD EPYC).", "Our DFT code, HSE06 single point (12 atoms, 36 k-points): 21 s on 16 vCPUs (AMD EPYC).", "Our DFT code, r²SCAN single point with band energies (12 atoms, 108 k-points, bands at 4 k-points): 11 s on 4 vCPUs (AMD EPYC).", "Our DFT code, r²SCAN DFPT Γ-point phonons, permittivity and Born charges with their ground state (12 atoms, 49 k-points, further k-points of its own for the field's response): 29 s on 16 vCPUs (AMD EPYC).", "pydefect, finite-size charge corrections, 10 runs: 2 to 4 s each on 4 vCPUs, summing to 23 s.", "Its runs, timed or not, include those on the perfect crystal, and the semilocal search for the defect's structures."]}}